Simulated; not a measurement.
{"film": "amorphous In–Si oxide (In:Si = 5:1)", "defect": "a proton", "series": "Protons in whole cells of amorphous oxides, from film to film", "method": "Plane-wave PAW DFT in our DFT code, at the one k-point (¼, ¼, ¼) and at the film's own fixed lattice. r²SCAN found the structures, with the middle of a smooth cutoff at 330 eV in the searches and then at 540 eV. HSE06, DD-PBE0 and HISS are single points at those structures, at 510 eV. DD-PBE0 has 1/ε∞ = 0.274 of exact exchange, by the film's calculated ε∞, and HISS is a double range-separated hybrid. An even number of electrons was relaxed without spin, and then tested for a lower magnetic state in r²SCAN, but not in the hybrids. \"HSE06, relaxed\" has each structure converged again in HSE06. The search alone was at the k-point (½, ½, ½). A site is named by the metals about its O in the perfect film. The proton was relaxed from three starts on every O, and from more on the lower ones, with no anneal of the film. The hydride was relaxed in holes throughout the cell, and again about the lowest. A minimum or a hop wasn't kept if its atoms that move over 0.5 Å are 20 or more, and form a chain across the cell, and so join their own images. A glass can relax for good when it's disturbed. So at low or limiting minima the defect was undone and the film relaxed, and any gain of over 0.05 eV was added back there, and at each minimum that is nearer to that film than to the first. That test can miss a gain, so a low site may still owe some of its depth to one. It can also find a gain that a form hadn't taken, which puts that form too high. At −1, H was also searched throughout the cell as a hydroxyl beside two electrons that metals trap, mostly by drawing two metals together as the O between them made way, or by making room for a lone pair on any Sn, Sb or Ge. That search was at (¼, ¼, ¼), and passed over any form whose undoing left the glass itself lower. Each such form has its own correction for images. It had no hops, so how fast it arises is unknown. The table's energies are r²SCAN single points at 540 eV on the search's structures. An O's lowest minimum may also be one that the search for hops came upon, and the low sites were searched hardest. The cell's lowest were relaxed again at 540 eV. A formation energy has the Fermi level at the same method's conduction edge, with the atoms at rest, counts O from ½O₂ and H from ½H₂, and has Kumagai and Oba's correction for a charge's images, as the mean over the cell's converged structures at that charge. The level is the Fermi level at which the lowest forms that were found at the two charges tie, wherever they lie in the cell. It's counted from that edge, so one in the gap is negative. Lengths, charges and harmonic wavenumbers are r²SCAN's. A metal counts as bonded to O and to H within 2.65 and 2.45 Å for In and 2.15 and 1.95 Å for Si. A bond to O is broken or made if it passes that by 0.15 Å on both sides.", "film's_making": "The film is modelled by 6 cubic and periodic cells of 155 atoms, with no surface and no hydrogen of their own. They're fully oxidised (In at +3, Si at +4), so no cation dopes them, and they have no carriers. A learned potential cooled each from a melt, at 30 K/ps from 1,900 to 700 K, at no pressure. Its cations began mixed at random, and cells so small can't show whether they would separate. r²SCAN relaxed the cells to zero pressure, though a cube keeps a shear stress, mostly of 1 to 2 GPa, and aged them: it put a vacancy (neutral, and +2) or a proton at each O, or a hydride beside each metal atom, relaxed, undid that and relaxed again, and kept forms that were over 0.04 eV lower with no O–O or metal–metal bond. A wider search can still find lower ones. A sputtered or ALD film isn't made so, and its structure may differ.", "known_errors": "The following tests are of the same methods in amorphous In–Ga–Zn oxides, and not in this film. In six cells of different compositions, r²SCAN's search for the proton went on with more starts at every O and about 70% more hops, which lowered the lowest site in one, by 0.06 eV. An anneal by a learned potential, of 32 ps at up to 900 K, then led to a deeper site in two, by 0.12 and 0.18 eV (9 and 15% of the long-range barrier), or in all six, by up to 0.5, if changes that span the cell count. None of those cells was of lowered density. Some of a site's depth in a hybrid may be a gain of the film's that r²SCAN lacks. The remaining tests were of defects at single sites in such films. Forms in five compositions were relaxed again in cells eight times as large, in r²SCAN at the lower cutoff and with no new search. Some bare vacancies then gave their electrons to the band, and fell by 0.4 to 1.5 eV (30% of r²SCAN's gap or more), so the small cell can hold forms that a film wouldn't. They were all three neutral ones whose filled level lay within 0.3 eV of the conduction edge, three of 13 from there to 0.7, and seven of nine at +1 within 0.6, but none of 13 deeper forms. With electrons kept at the defect, 39 levels moved by 0.05 eV (root mean square; 4% of that gap), and 81 formation energies by 0.06, but 20 others, in which more than five atoms move over 0.5 Å, by 0.18 (15%). At the same structures, 16 r²SCAN levels differed in VASP by 0.04 eV, and 40 formation energies by 0.07 (root mean squares; 3 and 5% of the gap). From each method's conduction edge, 29 levels lay on average 0.57 eV higher in r²SCAN than in the RPA with G₀W₀'s edge, and 0.40 higher in HSE06 (19 and 14% of G₀W₀'s gap). DD-PBE0's and HISS's differed from the RPA's by 2 and 5% of it (root mean squares), though their gaps are 17% wider. Those tests were made before the hydroxyl was searched at −1. With about twice the starts its energy stayed within 0.05 eV at 17 of 24 sites, fell at six, by up to 0.3 eV (about 25% of r²SCAN's gap), and rose at one, by 0.4. A site then also starts from the whole cell's other minima, which lowered about one in eight, by a median of 0.3 eV and up to 1.2. Others may be missed by as much. In cells eight times as large, 20 forms with two electrons trapped beside one H were relaxed again too. Five of the nine whose filled level lay over r²SCAN's conduction edge or within 0.3 eV of it gave them to the band, but none of 11 deeper ones. With their electrons kept, their levels moved by 0.05 eV (root mean square; 3% of r²SCAN's gap). With the hydroxyl, 13 r²SCAN levels differed in VASP by 0.02 eV (2% of the gap), and 11 lay on average 0.57 eV over the RPA's, HSE06's 0.36 over, DD-PBE0's 0.04 under and HISS's 0.06 over (19, 12, 1 and 2% of G₀W₀'s gap). The correction for images puts its whole charge at the H, which by a model of two point charges lowers its level by about 0.02 eV.", "lab_check": "Nothing that this method gives for defects in this film has been checked against measurements. Against six measured amorphous oxides with Sn or Mg, HSE06's gaps were on average 31% too narrow, and HISS's and DD-PBE0's 12 and 15% off (root mean squares). What follows is of the same method in oxides of In, Ga and Zn alone. We found no measured thermodynamic level or formation energy of this defect in an amorphous film, so those and their trends with composition are unchecked. r²SCAN and HSE06 make H a shallow donor in crystalline ZnO, In₂O₃ and β-Ga₂O₃, as H or muonium is observed to be, while DD-PBE0 and HISS put its (+1/−1) level 0.3 eV under β-Ga₂O₃'s conduction edge. In dense amorphous InGaZnO₄ each method makes the lowest H⁺ stabler than the lowest H⁻ up to the conduction edge, in all eight cells, and in HSE06 no neutral atom was stable at any of 58 sites, as measured carriers and muons imply. A hydroxyl beside two trapped electrons, which was searched after that check, is stabler than the cell's lowest H⁺ at the edge in one of them in DD-PBE0 and HISS, and in none in r²SCAN or HSE06. With no bar set, H⁻'s filled level there (at the 50 or so sites where it stood out from the valence band) was on average 27% shallower in HSE06 than a measured state that grows with H but may be OH's, and 3 to 6% deeper in HISS and DD-PBE0. Five of hydrogen's harmonic wavenumbers in crystalline ZnO and In₂O₃ were 5.3% from measured ones in r²SCAN (root mean square, with the stretches' anharmonicity taken out), which just misses our bar of 5%. HSE06's gap of amorphous InGaZnO₄ is 21% under measured ones, and DD-PBE0's and HISS's are 8 to 9% over.", "cell": {"name": "cell 6", "atoms": "In50 Si10 O95", "side_Å": 12.62, "film's_density_g/cm³": 6.14, "defects_per_cm³": "5e+20"}, "table_in_r²SCAN": {"columns": "the O and its metals; and at its lowest minimum, H's distances to that O and to the next in Å, the furthest move of an atom of the film in Å, and the energy. Energies are in eV, over the table's lowest.", "rows": ["60 In2Si 1.046 1.38 0.2 1.00", "61 In2Si 0.991 1.84 0.5 0.84", "63 In3Si 1.005 1.58 0.6 1.55", "64 In2Si 1.023 1.64 0.8 1.72", "65 In4 0.987 1.72 0.7 0.68", "66 In4 1.034 1.50 0.6 1.28", "67 In2Si 0.998 1.66 0.8 1.39", "68 In3 0.987 2.05 0.4 0.85", "69 In4 0.967 2.53 0.7 1.25", "70 In4 1.075 1.34 0.8 1.55", "71 In3 0.971 2.39 0.2 0.94", "72 In4 0.964 2.38 1.5 1.12", "73 In4 0.980 1.86 0.8 1.44", "74 In2Si 1.044 1.41 0.6 1.36", "75 In2Si 1.048 1.50 0.5 1.11", "76 In3 0.978 2.14 0.3 0.76", "77 In3 0.979 2.25 0.3 1.03", "78 In2Si 1.009 1.56 0.6 1.59", "79 In4 0.976 1.75 0.5 1.02", "80 In4 0.978 1.84 0.7 1.02", "81 In2Si 1.009 1.71 0.3 1.63", "82 In3 1.008 1.59 0.7 0.57", "83 In3 1.062 1.40 0.8 0.45", "86 In3Si 0.975 2.37 0.9 2.08", "87 In2Si 0.985 2.02 0.3 0.90", "89 In4 1.000 1.68 0.8 1.23", "90 In4 0.981 1.92 0.4 1.39", "91 In4 1.035 1.60 0.6 1.18", "92 In4 0.995 1.75 0.4 0.97", "93 In4 0.971 2.29 0.7 1.12", "94 In3 0.990 1.86 0.4 0.62", "95 InSi 0.977 2.07 0.7 1.36", "96 In4 0.975 2.21 1.0 0.88", "97 In4 1.010 1.67 1.3 1.53", "98 In3 1.044 1.48 0.6 0.58", "99 In2Si 0.996 1.70 0.5 1.57", "100 In2Si 1.013 1.75 0.9 1.84", "101 In4 1.013 1.58 0.6 0.46", "102 In4 0.973 2.26 0.6 1.08", "103 In3 1.027 1.47 1.0 0.87", "104 In4 0.985 1.74 0.4 1.18", "105 In4 0.995 1.65 1.5 1.18", "106 In4 0.968 2.01 1.0 1.03", "107 In2Si 1.097 1.29 0.8 1.25", "108 In4 0.984 1.75 0.4 1.51", "109 In3 0.973 1.89 1.0 0.19", "110 In3 0.972 2.42 1.0 0.46", "111 In4 0.980 2.08 0.7 0.85", "112 In2Si 0.991 1.70 0.7 1.51", "113 In4 0.981 1.86 0.8 0.83", "114 In3 0.994 1.74 0.9 0.00", "115 In3 1.000 1.57 1.0 0.69", "116 In3 0.971 2.32 0.2 0.52", "117 In2Si 1.029 1.50 0.7 1.14", "118 InSi2 1.013 1.80 0.5 2.66", "120 In2Si 0.983 2.01 0.6 1.76", "121 In4 1.015 1.68 0.6 0.93", "122 In4 0.981 1.73 1.1 0.58", "123 In2Si 1.036 1.48 0.7 1.71", "125 In3 0.983 1.96 0.3 0.66", "126 In3 1.000 1.79 0.5 0.75", "127 In2Si 0.978 1.94 1.3 1.29", "128 In3 1.031 1.47 0.7 0.43", "129 In3Si 1.026 1.52 0.6 2.03", "130 In4 0.969 2.68 1.6 0.88", "131 In4 0.976 2.14 0.7 1.03", "132 In2Si 0.984 1.92 0.7 1.08", "133 In3 0.973 2.18 0.6 0.62", "134 In2Si 1.000 1.79 0.4 1.41", "136 In2Si 1.009 1.63 0.4 0.94", "137 In4 0.977 2.13 0.8 1.08", "138 In2Si 0.995 1.79 0.5 1.45", "139 In4 0.970 2.14 1.6 1.26", "140 In2Si 1.057 1.47 0.5 1.08", "141 In4 1.001 1.64 0.7 1.30", "142 In2Si 1.025 1.56 0.7 1.78", "143 In2Si 0.994 1.83 0.3 1.93", "144 In4 1.022 1.51 1.4 1.21", "145 In2Si 1.007 1.80 0.8 1.47", "146 In4 0.998 1.71 1.0 0.97", "147 In4 1.024 1.53 1.0 0.62", "148 In4 0.974 2.10 0.9 1.07", "149 In2Si 0.998 1.71 0.8 1.16", "150 In4 0.969 2.31 1.4 0.80", "151 In2Si 0.979 2.05 0.9 1.44", "152 In4 0.993 1.63 0.8 1.53", "153 In3 0.979 1.76 0.7 0.59", "154 In4 0.989 1.86 1.0 0.80"], "mean_eV": 1.12, "standard_deviation_eV": 0.45, "mean_by_metals_eV": {"In3": "0.61 at 19 sites", "In4": "1.08 at 37 sites", "In2Si": "1.38 at 27 sites", "In3Si": "1.89 at 3 sites"}}, "O_on_which_no_minimum_was_kept": {"In2Si": 5, "In4": 1, "InSi2": 1}, "cell's_gap_eV": {"r²SCAN": 1.28, "HSE06": 2.3, "DD-PBE0": 3.24, "HISS": 3.28, "HSE06, relaxed": 2.37}, "lowest_at_charge_+1": [{"site": "O 114 (In3)", "its_metals_in_the_perfect_film_(and_how_many_O_each_has)": "In at 2.04 Å (5 O), In at 2.18 Å (6 O), In at 2.36 Å (5 O)", "hydrogen_is": "a hydroxyl", "hydrogen": [{"nearest_O_Å": 0.994, "next_O_Å": 1.74, "between_those_O_Å": 2.73, "nearest_O's_metals": "In at 2.12 Å (5 O), In at 2.17 Å (6 O)", "Bader_charge_e": 0.62}], "H's_wavenumbers_cm⁻¹": [3153, 1289, 769], "film's_change": {"furthest_move": "O by 0.94 Å", "move_over_0.5_Å": "2 O and 1 In", "bonds_broken": "3 In–O", "bonds_made": "2 In–O"}, "atoms_within_3.5_Å_xyz": "H 0.00 0.00 0.00; O -0.99 -0.05 0.05; O 1.72 0.25 0.05; In -1.41 -0.54 -2.02; O 0.36 0.73 -2.43; In -1.60 1.43 1.44; In 1.74 0.81 1.98; O -0.36 -2.40 1.63; In 2.40 1.12 -1.74; O -1.35 2.90 -0.03; O 0.17 2.23 2.36; O -0.43 -2.52 -2.02; In 3.10 -1.50 0.14", "formation_energy_eV": {"r²SCAN": -1.59, "HSE06": -1.54, "DD-PBE0": -1.17, "HISS": -1.29, "HSE06, relaxed": -1.53}}, {"site": "O 114 (In3)", "its_metals_in_the_perfect_film_(and_how_many_O_each_has)": "In at 2.04 Å (5 O), In at 2.18 Å (6 O), In at 2.36 Å (5 O)", "hydrogen_is": "a hydroxyl", "hydrogen": [{"nearest_O_Å": 0.995, "next_O_Å": 1.75, "between_those_O_Å": 2.75, "nearest_O's_metals": "In at 2.10 Å (5 O), In at 2.23 Å (6 O)", "Bader_charge_e": 0.61}], "H's_wavenumbers_cm⁻¹": [3141, 1300, 735], "film's_change": {"furthest_move": "In by 0.57 Å", "move_over_0.5_Å": "1 In", "bonds_broken": "2 In–O", "bonds_made": "1 In–O"}, "atoms_within_3.5_Å_xyz": "H 0.00 0.00 0.00; O -0.99 0.01 0.04; O 1.75 -0.07 0.04; O 0.44 0.41 -2.46; In -1.32 -0.85 -1.99; In -1.57 1.34 1.56; In 1.79 0.44 1.98; O 0.27 1.89 2.43; In 2.47 0.80 -1.74; O -0.33 -2.75 1.58", "formation_energy_eV": {"r²SCAN": -1.54, "HSE06": -1.46, "DD-PBE0": -1.09, "HISS": -1.18, "HSE06, relaxed": -1.43}}, {"site": "O 109 (In3)", "its_metals_in_the_perfect_film_(and_how_many_O_each_has)": "In at 2.01 Å (5 O), In at 2.10 Å (6 O), In at 2.31 Å (6 O)", "hydrogen_is": "a hydroxyl", "hydrogen": [{"nearest_O_Å": 0.972, "next_O_Å": 1.89, "between_those_O_Å": 2.82, "nearest_O's_metals": "In at 2.05 Å (5 O), In at 2.14 Å (6 O)", "Bader_charge_e": 0.61}], "H's_wavenumbers_cm⁻¹": [3575, 1081, 595], "film's_change": {"furthest_move": "O by 1.02 Å", "move_over_0.5_Å": "4 O and 1 In", "bonds_broken": "6 In–O", "bonds_made": "2 In–O"}, "atoms_within_3.5_Å_xyz": "H 0.00 0.00 0.00; O 0.51 0.80 0.21; O -1.08 -1.23 -0.94; O -0.95 -0.89 2.04; In 2.17 0.88 -0.99; Si -2.33 -0.21 -1.11; O -2.48 0.82 0.14; In -0.81 2.44 0.65; O 0.74 0.57 -2.76; In -1.01 -2.60 0.85; O 2.94 -0.95 -0.23; In 0.07 -1.46 -2.86; O 1.12 -2.98 0.49; Si 2.48 -2.17 0.78; O 1.31 1.32 2.87; In 0.60 -0.67 3.34", "formation_energy_eV": {"r²SCAN": -1.41, "HSE06": -1.43, "DD-PBE0": -1.07, "HISS": -1.29, "HSE06, relaxed": -1.4}}], "lowest_H⁻_at_charge_−1,_from_168_starts": [{"hydrogen_is": "H on metal", "hydrogen": [{"nearest_O_Å": 2.436, "its_metals": "In at 1.73 Å (4 O), In at 2.06 Å (5 O)", "Bader_charge_e": -0.41}], "H's_wavenumbers_cm⁻¹": [1856, 782, 616], "film's_change": {"furthest_move": "In by 1.32 Å", "move_over_0.5_Å": "1 In and 3 O", "bonds_broken": "3 In–O", "bonds_made": "2 In–O"}, "atoms_within_3.5_Å_xyz": "H 0.00 0.00 0.00; In -1.03 -0.67 1.23; In -0.35 0.03 -2.03; O 1.81 0.40 -1.57; O 0.43 -1.97 -1.61; O -1.35 1.47 1.79; Si 2.27 1.45 -0.44; O -1.13 1.88 -1.64; O 2.49 0.82 1.02; O 1.19 2.62 -0.43; In 2.44 -1.52 -0.89; O -2.21 -1.28 -1.78; O -1.29 -2.66 0.99; O 0.13 -0.43 3.11; O 1.87 -2.35 0.92; O -3.15 0.17 0.46; In -0.07 3.09 1.18", "formation_energy_eV": {"r²SCAN": 0.88, "HSE06": 0.71, "DD-PBE0": 0.29, "HISS": 0.24, "HSE06, relaxed": 0.65}}, {"hydrogen_is": "H on metal", "hydrogen": [{"nearest_O_Å": 2.453, "its_metals": "In at 1.81 Å (5 O), In at 2.12 Å (5 O)", "Bader_charge_e": -0.41}], "H's_wavenumbers_cm⁻¹": [1472, 781, 625], "film's_change": {"furthest_move": "O by 0.73 Å", "move_over_0.5_Å": "3 O", "bonds_broken": "5 In–O", "bonds_made": "4 In–O"}, "atoms_within_3.5_Å_xyz": "H 0.00 0.00 0.00; In 0.11 -1.73 -0.51; In 0.27 1.84 1.01; O 0.27 0.24 2.43; O 1.78 1.64 -0.65; O -0.60 1.47 -1.96; O -1.81 -1.93 0.50; Si 0.99 1.61 -2.08; O 1.87 -2.27 0.83; O -1.40 -1.44 -2.31; In -1.54 -1.17 2.50; O -1.68 2.73 0.57; O 1.64 -2.14 -1.90; O 1.33 0.44 -3.14", "formation_energy_eV": {"r²SCAN": 0.99, "HSE06": 0.81, "DD-PBE0": 0.39, "HISS": 0.31, "HSE06, relaxed": 0.76}}], "level_(+1/−1)_with_H⁻_alone_at_−1,_from_the_conduction_edge_eV": {"r²SCAN": 1.24, "HSE06": 1.12, "DD-PBE0": 0.73, "HISS": 0.76, "HSE06, relaxed": 1.09}, "methods_agree_on_its_sign": true, "lowest_hydroxyls_beside_two_trapped_electrons_at_charge_−1,_from_255_starts": [{"hydrogen_is": "a hydroxyl", "hydrogen": [{"nearest_O_Å": 0.98, "next_O_Å": 1.97, "between_those_O_Å": 2.86, "nearest_O's_metals": "In at 2.18 Å (6 O), In at 2.42 Å (5 O), In at 2.49 Å (3 O)", "Bader_charge_e": 0.59}], "trapped_electrons": {"of_the_highest_filled_level": "In with 3 O has 36% (and gains 0.91 e)"}, "H's_wavenumbers_cm⁻¹": [3479, 1090, 772], "film's_change": {"furthest_move": "In by 1.82 Å", "move_over_0.5_Å": "1 In and 2 O", "bonds_broken": "2 In–O", "bonds_made": "1 In–O"}, "atoms_within_3.5_Å_xyz": "H 0.00 0.00 0.00; O -0.96 0.17 -0.03; O 1.85 0.67 0.00; In -1.32 -0.25 -2.14; O -0.23 -2.05 1.51; In -0.39 2.59 0.07; O 0.52 1.04 -2.54; In -1.93 -1.00 1.86; In 1.80 1.12 1.97; O -0.35 -2.22 -2.08; In -0.44 -3.30 -0.18; O 1.78 -2.81 -0.26; In 3.20 -1.11 0.07; In 2.53 1.52 -1.81; O 0.37 2.68 2.21", "formation_energy_eV": {"r²SCAN": -0.15, "HSE06": -0.44, "DD-PBE0": -0.84, "HISS": -0.78, "HSE06, relaxed": -0.49}, "notes": ["It came from the search at a single site, whose runs are in that one's record.", "The film doesn't go back once this form is undone, but in r²SCAN stays 0.19 eV over where it began, which could hide a gain of its own."]}, {"hydrogen_is": "a hydroxyl", "hydrogen": [{"nearest_O_Å": 0.97, "next_O_Å": 2.46, "between_those_O_Å": 3.24, "nearest_O's_metals": "In at 2.15 Å (5 O), In at 2.33 Å (6 O), In at 2.38 Å (5 O)", "Bader_charge_e": 0.59}], "trapped_electrons": {"of_the_highest_filled_level": "In with 3 O has 31% (and gains 0.82 e), In with 5 O has 6% (and gains 0.14 e)", "closest_of_those_metals": "In–In at 2.97 Å, against 4.64 in the perfect film"}, "H's_wavenumbers_cm⁻¹": [3687, 861, 662], "film's_change": {"furthest_move": "In by 1.86 Å", "move_over_0.5_Å": "1 In and 2 O", "bonds_broken": "2 In–O", "bonds_made": "1 In–O"}, "atoms_within_3.5_Å_xyz": "H 0.00 0.00 0.00; O -0.31 -0.82 0.41; O 2.14 1.12 -0.45; In 0.02 -2.40 -1.02; O 0.49 2.19 1.37; In 1.17 -1.19 2.24; In -2.28 -0.48 1.60; O 0.72 -1.09 -2.60; Si 1.97 2.23 0.73; O 2.62 -1.48 0.84; In 1.50 0.89 -2.68; O -1.79 2.55 -0.87; O -0.66 -0.74 3.09; O -3.36 -0.30 -0.19", "formation_energy_eV": {"r²SCAN": 0.34, "HSE06": 0.1, "DD-PBE0": -0.27, "HISS": -0.19, "HSE06, relaxed": 0.03}, "notes": ["Here, in r²SCAN, the highest filled level lies over the conduction edge or within 0.3 eV of it, so in a larger cell the band may take its electrons.", "The film doesn't go back once this form is undone, but in r²SCAN stays 0.19 eV over where it began, which could hide a gain of its own."]}, {"hydrogen_is": "a hydroxyl", "hydrogen": [{"nearest_O_Å": 0.969, "next_O_Å": 2.45, "between_those_O_Å": 3.11, "nearest_O's_metals": "In at 2.14 Å (6 O), In at 2.16 Å (5 O)", "Bader_charge_e": 0.59}], "trapped_electrons": {"of_the_highest_filled_level": "In with 4 O has 23% (and gains 0.68 e), In with 5 O has 13% (and gains 0.35 e)", "closest_of_those_metals": "In–In at 2.93 Å, against 4.29 in the perfect film"}, "H's_wavenumbers_cm⁻¹": [3713, 904, 578], "film's_change": {"furthest_move": "In by 1.23 Å", "move_over_0.5_Å": "1 In and 4 O", "bonds_broken": "7 In–O", "bonds_made": "3 In–O"}, "atoms_within_3.5_Å_xyz": "H 0.00 0.00 0.00; O -0.72 0.57 -0.29; O -0.01 -1.39 2.01; In -0.12 1.52 -2.13; In -1.43 1.81 1.31; O 1.92 1.89 0.48; O 1.54 0.26 -2.27; O 2.61 -1.46 -0.13; Si 0.57 -0.33 3.09; O 2.01 0.34 2.53; In -2.15 -1.85 1.61; O -0.46 0.89 3.14; In 3.17 0.49 -1.04; O -2.70 0.06 2.13; O -2.27 -2.57 -0.40", "formation_energy_eV": {"r²SCAN": 0.42, "HSE06": 0.08, "DD-PBE0": -0.33, "HISS": -0.32, "HSE06, relaxed": 0.02}}, {"hydrogen_is": "a hydroxyl", "hydrogen": [{"nearest_O_Å": 0.997, "next_O_Å": 1.68, "between_those_O_Å": 2.67, "nearest_O's_metals": "In at 2.09 Å (4 O), In at 2.19 Å (6 O)", "Bader_charge_e": 0.62}], "trapped_electrons": {"of_the_highest_filled_level": "In with 4 O has 25% (and gains 0.72 e), In with 4 O has 15% (and gains 0.45 e)", "closest_of_those_metals": "In–In at 2.96 Å, against 3.83 in the perfect film"}, "H's_wavenumbers_cm⁻¹": [3069, 1232, 869], "film's_change": {"furthest_move": "O by 2.24 Å", "move_over_0.5_Å": "8 O and 2 In", "bonds_broken": "8 In–O", "bonds_made": "9 In–O"}, "atoms_within_3.5_Å_xyz": "H 0.00 0.00 0.00; O -0.22 0.83 -0.50; O 0.15 -1.34 1.00; In -0.85 2.26 0.90; In -0.72 0.40 -2.58; In -1.61 -0.94 2.02; O -2.72 -0.47 0.24; In 0.06 -2.75 -0.66; O 0.18 -1.59 -2.50; O -1.60 1.18 2.48; O 1.42 0.67 2.81; In 2.49 1.77 1.11; In 1.89 -1.57 2.23; O 2.19 -2.55 -0.58; Si -2.97 -1.54 -1.01", "formation_energy_eV": {"r²SCAN": 0.48, "HSE06": 0.24, "DD-PBE0": -0.16, "HISS": -0.09, "HSE06, relaxed": 0.19}, "notes": ["The film doesn't go back once this form is undone, but in r²SCAN stays 1.71 eV over where it began, which could hide a gain of its own."]}], "that_level_with_the_lower_of_H⁻_and_a_hydroxyl_beside_two_trapped_electrons_eV": {"r²SCAN": 0.72, "HSE06": 0.55, "DD-PBE0": 0.17, "HISS": 0.26, "HSE06, relaxed": 0.52}, "methods_agree_on_that_one's_sign": true, "notes": ["The defect was undone at 52 minima of charge +1, and the film gained under 0.05 eV at each."], "run_times": ["rough r²SCAN relaxations of a search, in our DFT code, 145 runs (155 to 156 atoms): 65 to 2,613 s each on 4 vCPUs (AMD EPYC, Intel Xeon).", "r²SCAN single points at the search's sites, with the search for lower states, in our DFT code, 4 runs (156 atoms): 67 to 107 s each on one H100.", "r²SCAN relaxation and single point, in our DFT code, 16 runs (155 to 156 atoms): 167 to 722 s each on 8 vCPUs (AMD EPYC, Intel Xeon).", "single points in HSE06, DD-PBE0, HISS, with the search for lower states, in our DFT code, 25 runs (155 to 156 atoms): 35 to 92 s each on one H100.", "HSE06 relaxation and single point, in our DFT code, 13 runs (155 to 156 atoms): 21 to 54 s each on one H100.", "single points in r²SCAN, HSE06, DD-PBE0, HISS, with the search for lower states, in our DFT code (155 atoms): 106 s on one H100.", "single points in HSE06, with the search for lower states, in our DFT code (155 atoms): 36 s on one H100.", "the whole cell's rough r²SCAN force constants, by finite differences, in our DFT code, 19 runs (156 atoms): 102 to 197 s each on one H100.", "r²SCAN saddle search and single point, in our DFT code, 12 runs (156 atoms): 175 to 985 s each on 8 vCPUs (AMD EPYC, Intel Xeon).", "HSE06 saddle search and single point, in our DFT code, 12 runs (156 atoms): 26 to 58 s each on one H100.", "the molecule H₂ in each method, in our DFT code (2 atoms): 158 s on 8 vCPUs (AMD EPYC).", "r²SCAN force constants by finite differences, in our DFT code, 12 runs (156 atoms): 171 to 1,032 s each on 8 vCPUs (AMD EPYC, Intel Xeon)."]}